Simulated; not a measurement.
{"formula": "Ir2S3", "space_group": "Pbcn", "property": "point defect", "of": {"defect": "Cl on S's site", "site": ["S", "8d", 0.1502, 0.1093, 0.391]}, "method": {"name": "DD-RSH-CAM supercell at one k-point, with the atoms held where r²SCAN left them after a search in PBEsol, and corrected for its size", "program": "VASP 6.6.1, with our DFT code for the band gap and the permittivities, our DFT code for the step to the valence-band top, and pydefect 0.10.1 for the correction", "known_error": "Seventeen donors' levels were 0.19 eV from measured ones on average, but the six deeper than 0.1 eV were 0.4 off and the worst 1.7. Any check of this hybrid's levels against measurement, here or in the notes, used r²SCAN's step from the supercell's highest filled level to the valence-band top. None was repeated with the hybrid's own step, which is used here. That step is calculated in our DFT code, and is taken to be the same in VASP."}, "notes": ["Charges from +1 to −1 were calculated, in a supercell of 80 atoms whose images lie 12.1 Å apart. There, at one mean-value k-point, away from Γ, VASP relaxed nine defect structures with PBEsol, and then, with r²SCAN, the best at each charge that the defect held. A relaxation stops, often at its first step in the second functional, once it is predicted to gain under 4 meV more in the first or 8 meV in the second, and that gain is counted. One that runs out of steps may have up to 50 meV left. The size correction (after Kumagai and Oba) uses a static permittivity of 16.7 to 18.4 by axis. Of two sites it is on the one that is lowest at a charge of +1, by 0.01 eV in PBEsol. Its other charges were started only there, and on another site its levels may differ.", "Only the nearest neighbours are listed, so longer bonds may be left out."], "caution": "Some of these results are doubtful; see the notes after them.", "structure": {"cell": {"a": 8.502, "b": 6.027, "c": 6.167}, "sites": [["Ir", "8d", 0.1078, 0.2493, 0.0297], ["S", "4c", 0, 0.5452, 0.25], ["S", "8d", 0.1502, 0.1093, 0.391]], "relaxed_in": "r²SCAN", "starting_structure": "a calculated one from the Materials Project"}, "values": {"host_band_gap_eV": 1.59, "stable_charges": [1, 0], "further_charges_may_be_stable": true, "transition_levels": [{"charges": "+1/0", "above_valence_band_eV": null, "below_conduction_band_eV": null}]}, "ground_state": {"method": "r²SCAN", "program": "our DFT code", "energy_above_hull_meV_per_atom": 0, "magnetic_order": "none"}, "notes_on_the_results": {"notes": ["VASP then ran DD-RSH-CAM on three of the defect's structures and on the perfect cell, with the atoms held. Those are the states that were stable in r²SCAN or might become so, and the hybrid hasn't tested any other charge. The valence-band top is the perfect cell's highest level, moved by DD-RSH-CAM's own step from its k-point to the true top, and the gap of 1.6 eV is DD-RSH-CAM's by our DFT code. These values leave out spin–orbit coupling, which narrows the ground state's gap by 0.04 eV. The step from the perfect cell's highest filled level to the valence-band top is 0.36 eV, by two DD-RSH-CAM runs in our DFT code on r²SCAN's structures: the perfect supercell at its one k-point, and the crystal's own cell on a k-mesh. Having only one k-point shifts that level, usually downwards through the exact exchange, and counting the step from it cancels that error. DD-RSH-CAM's share of exact exchange falls from 100% at short range to 6% at long range, which is the inverse of the crystal's electronic permittivity, and is half way between at 0.3 Å. Where a band edge is made of d levels whose shell isn't full, DD-RSH-CAM's gap can be far too wide: by 1 to 3 eV in the monoxides from MnO to NiO (Liu et al., 2020, J. Phys.: Condens. Matter 32, 015502). In our tests it is 0.7 eV too wide in TiO₂, whose shell is empty, and in LiCoO₂, whose cobalt has no moment, it is 6.5 eV where HSE06 gives 4.2.", "A carrier is widely spread in the hybrid. In so small a cell its exchange with itself and the size correction then make its level too deep, so that isn't settled.", "A charge of −1 isn't counted, since its last carriers are probably the band's own, which only so small a cell holds near the defect.", "As the Fermi level rises through the gap, the defect's charge seems to go from +1 to 0, then −1. (+1/0) isn't settled, and came out 1.21 eV above the valence-band top and 0.38 eV below the conduction-band bottom. (0/−1) isn't settled, and came out 1.50 eV above the valence-band top and 0.09 eV below the conduction-band bottom.", "Counting from the valence-band top, the study from r²SCAN's energies, in HSE06's gap of 1.8 eV, has (+1/0) at 1.62 eV. That puts (+1/0) 0.16 eV below HSE06's conduction-band bottom.", "At a charge of +1, it has 4 Ir at 2.40 to 2.52 Å, where S had 4 Ir at 2.35 to 2.41 Å. At a charge of 0, with one unpaired electron and 35% of the atoms' spin on one Ir, it has 4 Ir at 2.41 to 2.59 Å, where S had 4 Ir at 2.35 to 2.41 Å. At a charge of −1, it has 4 Ir at 2.39 to 2.66 Å, where S had 4 Ir at 2.35 to 2.41 Å.", "At a charge of 0 and −1 a carrier has a wide orbital, which in so small a cell gains up to 0.11 eV too much by exchange with itself, so it may be bound that much less.", "This method has missed carriers that trap themselves on low-spin Co in its oxides, so it may miss one on Ir here, and a level near a band edge may in truth be deeper. At a charge of −1 the extra electrons spread widely from each of the search's usual starting structures that settled in PBEsol, whose conduction band lies too low. A DX centre isn't ruled out.", "Another form of this crystal is 1 meV per atom lower, so this one may be unstable to a distortion that this supercell can't hold.", "The remaining notes are on the crystal's structure and ground state.", "At its size, the gap in r²SCAN is typically 20 to 40% too narrow, by our tests, and can be under half the real one."]}, "run_times": {"this_property": ["Our DFT code, r²SCAN DFPT permittivity and Born charges with their ground state (20 atoms, 72 k-points, further k-points of its own for the field's response): 71 s on 16 vCPUs (AMD EPYC).", "Our DFT code, RPA@r²SCAN dielectric matrix at one q-point with its ground state (20 atoms, 2 k-points, 1,318 empty bands, 150 eV screening cutoff): 34 s on 16 vCPUs (AMD EPYC).", "Our DFT code, DD-RSH-CAM single point (20 atoms, 64 k-points): 4.1 min on 16 vCPUs (AMD EPYC).", "Our DFT code, DD-RSH-CAM's screened stand-in single point with band energies (20 atoms, 64 k-points, bands at 3 k-points): 6.2 min on 16 vCPUs (AMD EPYC).", "Our DFT code, r²SCAN single point (20 atoms, 36 k-points): 16 s on 4 vCPUs (AMD EPYC).", "Our DFT code, HSE06 single point with band energies (20 atoms, 64 k-points, bands at 3 k-points): 4.0 min on 16 vCPUs (AMD EPYC).", "Our DFT code, r²SCAN single point with band energies (20 atoms, 64 k-points, bands at 4 k-points): 18 s on 4 vCPUs (AMD EPYC).", "Our DFT code, r²SCAN DFPT Γ-point phonons, permittivity and Born charges with their ground state (20 atoms, 72 k-points, further k-points of its own for the field's response): 2.4 min on 16 vCPUs (AMD EPYC).", "pydefect, finite-size charge corrections, 11 runs: 2 to 3 s each on 4 vCPUs, summing to 27 s.", "Our DFT code, DD-RSH-CAM single point of the perfect supercell for the step to the valence-band top (80 atoms, 1 k-point): 42 s on 16 vCPUs (Intel Xeon).", "Our DFT code, DD-RSH-CAM single point with band edges for the step to the valence-band top (20 atoms, 48 k-points): 46 s on 16 vCPUs (Intel Xeon).", "Its runs, timed or not, include those on the perfect crystal, and the semilocal search for the defect's structures."]}}